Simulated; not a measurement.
{"property": "hyperfine couplings of a paramagnetic defect, as ESR and ENDOR would see them", "host": "β-Ga₂O₃", "formula": "Ga2O3", "defect": "Li on a site of Ga next to Ti on a site of Ga", "symbol": "Li_Ga–Ti_Ga", "charge": 0, "spin_S": "1/2", "lies_on": "site 1 of Ga's 2 kinds (4 O at a mean 1.84 Å in the crystal) and site 2 of Ga's 2 kinds (6 O at a mean 2.00 Å in the crystal)", "method": "Every coupling is calculated by DFT, and not measured, in the plane-wave PAW program VASP 6.6.1 (a patched build), with the tensors as in Szász, Hornos, Marsman and Gali (Phys. Rev. B 88, 075202). Each is under its method's name: the screened hybrid HSE06; DD-PBE0, an unscreened hybrid with a share of 1/ε∞ = 0.265 of exact exchange (with ε∞ from r²SCAN in our DFT code); the meta-GGA r²SCAN; or the GGA PBEsol. With less exact exchange a trapped carrier tends to spread further. The cell has 170 sites, on r²SCAN's lattice from our DFT code, with the Γ point alone, a cutoff of 435 eV and the PAW files Ga_d_GW, Li_sv_GW, O and Ti_sv. The starting structure and the spin came from an earlier search over sites, shapes and spins, in r²SCAN and HSE06 in our DFT code. HSE06 relaxed it at that spin, aiming at forces under 0.05 eV/Å. Each method was then made self-consistent at that one structure and spin, from HSE06's orbitals. The contact term includes VASP's perturbative term for the core's polarisation at O and Ti, which VASP finds with a GGA's potential in every method. It leaves out the frozen core's polarisation at Ga. The calculation is scalar-relativistic, with no spin–orbit coupling, and so has no g shift and no orbital term. It has no vibrations either. Nuclear spins, moments and abundances are from EasySpin's table, after Stone (IAEA INDC(NDS)-0658 and 0650).", "lab_check": "For nuclei other than transition-metal guests' own, the method passed its check against 73 measured couplings of 45 centres: HSE06's median error in a coupling's size was 7%, with 65 within 30%. DD-PBE0's was 7%, r²SCAN's 10% and PBEsol's 19%. HSE06's median error in 16 measured quadrupole couplings' sizes was 8%, and 58 of 71 centres had the point group of their source's model. Signs weren't checked, and many of the measured values were read from abstracts or from others' tables. Another 8 measured centres have no finished calculation.", "known_error": "In tests in HSE06 on a few centres, the largest coupling of the atom with the most spin changed by up to 7% in a cell twice as large (5 centres, in SiC, AlN, Si₃N₄ and HfO₂), by up to 3% with a higher cutoff and finer grids (9 centres), and by under 1% when relaxed further (10). In the first two of those tests, weaker couplings changed by up to 11% and 6%. All of those were at the Γ point. For five more centres in smaller cells of InGaZnO₄, In₂O₃ and ZnO, three of them at a mean-value point, the higher cutoff and finer grids changed none by over 4%. In narrower gaps the spin reaches further, and the errors are larger: for Se⁺ in Si, in PBEsol, 512 sites on a mesh changed the nearest Si's coupling by about 20%, and a weaker one by over a factor of two. Each PAW file was tested on a few small radicals or free ions, against all-electron X2C in PySCF in the same functional, with the coupling's operator by our own code. Each isotope below has VASP's error in a for the worst test with s-like spin, and for the worst with pure p or d spin, whose a comes from polarisation alone, where there was such a test. Those errors are percentages of the all-electron HSE06 value, and a positive one lies on the side away from zero. With p or d spin, much of r²SCAN's and PBEsol's difference from HSE06 in a is this error in the core's treatment, so b and the atoms' spins compare the functionals more fairly. The field gradients weren't tested in that way. Quadrupole couplings of B, Zn, Ga, Ge and In may be somewhat off. Searching 61 defects again, with three times the random moves, found a lower state at 7 of their 183 stable charges (4%).", "definitions": "Couplings are for H = S·A·I, with the state's whole spin S, and include the sign of the isotope's magnetic moment. The isotropic part a is the contact term. The axial part b is half of the dipolar principal value of largest size, so an axial tensor has a + 2b along its axis and a − b across it. At g = 2, 28.0 MHz splits a line by 1 mT. Vzz is the electric field gradient's principal value of largest size, and η is |Vxx − Vyy|/|Vzz|. In the methods other than HSE06, b and Vzz are from the principal values whose axes lie nearest to HSE06's. An atom's spin is the net spin, in electrons, of all the space that is nearer to it than to any other atom, so a vacancy's is shared among its neighbours. The parts by angular momentum are those within its PAW sphere, which misses much of a diffuse orbital and can take in some of a neighbour's. Places are in Å from the defect's middle. They and the axes are in the Cartesian frame of the primitive cell below. A small v is a vacancy.", "notes": ["The quadrupole coupling of Li may be somewhat too large. "], "structure_in_HSE06": {"in_words": "One Ti lies on a 6-fold site of Ga, with 6 O at 1.75 to 2.21 Å. One Li lies on a 4-fold site of Ga, with 4 O at 1.84 to 1.95 Å. Those two atoms are 3.20 Å apart.", "atoms_as_element_x_y_z_spin": ["Ti -0.03 0.69 -1.44 0.00", "Li 0.03 -0.69 1.44 0.00", "O -0.33 -0.74 -0.48 0.00", "O 1.14 0.75 1.65 0.00", "O -1.33 -0.77 2.75 0.00", "O -0.33 2.24 -0.40 0.00", "O 1.91 0.75 -1.26 0.00", "O 1.08 -2.31 1.75 0.83", "O -1.90 0.75 -2.24 0.00", "O 0.15 -0.76 -3.01 0.00", "O 0.15 2.27 -2.99 0.00"]}, "spin_on_all_atoms_by_element": {"HSE06": {"Ga": -0.02, "Li": 0.0, "O": 1.02, "Ti": 0.0}, "DD-PBE0": {"Ga": -0.02, "Li": 0.0, "O": 1.02, "Ti": 0.0}, "r²SCAN": {"Ga": -0.02, "Li": 0.0, "O": 1.03, "Ti": 0.0}, "PBEsol": {"Ga": -0.02, "Li": 0.0, "O": 1.02, "Ti": 0.0}}, "isotopes": {"⁷Li": {"I": "3/2", "γ/2π_MHz/T": 16.548, "Q_barn": -0.04, "natural_abundance_percent": 92.41, "tests_on_radicals": {"with s-like spin": {"all_electron_a_in_HSE06_MHz": 385, "VASP's_error_percent": {"HSE06": -5, "r²SCAN": -7, "PBEsol": -4}}}}, "⁴⁷Ti": {"I": "5/2", "γ/2π_MHz/T": -2.404, "Q_barn": 0.302, "natural_abundance_percent": 7.44, "tests_on_radicals": {"with pure d spin": {"all_electron_a_in_HSE06_MHz": 54.8, "VASP's_error_percent": {"HSE06": 21, "r²SCAN": -7}}, "with s-like spin": {"all_electron_a_in_HSE06_MHz": -40.1, "VASP's_error_percent": {"HSE06": -18, "r²SCAN": 28, "PBEsol": -20}}, "VASP's_error_in_b_in_HSE06_percent": 6}}, "¹⁷O": {"I": "5/2", "γ/2π_MHz/T": -5.774, "Q_barn": -0.0256, "natural_abundance_percent": 0.038, "tests_on_radicals": {"with s-like spin": {"all_electron_a_in_HSE06_MHz": -275, "VASP's_error_percent": {"HSE06": 3, "r²SCAN": 15, "PBEsol": 6}}, "with pure p spin": {"all_electron_a_in_HSE06_MHz": -58.8, "VASP's_error_percent": {"HSE06": 5, "r²SCAN": 69, "PBEsol": 19}}, "VASP's_error_in_b_in_HSE06_percent": 2}}, "⁶⁹Ga": {"I": "3/2", "γ/2π_MHz/T": 10.248, "Q_barn": 0.171, "natural_abundance_percent": 60.108, "tests_on_radicals": {"with s-like spin": {"all_electron_a_in_HSE06_MHz": 1783, "VASP's_error_percent": {"HSE06": -1, "r²SCAN": -3, "PBEsol": 0}}, "with pure p spin": {"all_electron_a_in_HSE06_MHz": -310, "VASP's_error_percent": {"HSE06": 22, "r²SCAN": 31, "PBEsol": 5}}, "VASP's_error_in_b_in_HSE06_percent": -2}}}, "about_the_shells": "No symmetry was imposed on the runs. The approximate point group has those of the crystal's operations that keep the nearby atoms within 0.07 Å (0.2 Å in a flexible network, if its bonds match), and the main spins and their couplings within 15%, in HSE06 or on a mesh if one was run. Spins and tensors are averaged over it, since the supercell and its k-point often have less symmetry than the defect. Where they split like nuclei by more than that, the group found is too low. A shell is the nuclei of one element that lie about as far from the defect's middle and whose principal values match within about 5% of the largest, by symmetry or by chance. Its values are their mean, and its place, neighbours and axis are those of one of them. Only the defect's own atoms, those with the most spin and the most strongly coupled are given, and none that lies nearly as close to the defect's image in the next cell. The values are for one frozen structure, whose spin can be gathered on fewer atoms than ESR finds. A real centre that hops or tunnels between like distortions shows their average, and one on another of the host's sites may differ.", "approximate_point_group": "C1", "shells": [{"nucleus": "⁷Li", "count": 1, "role": "the defect's own", "place_Å": "0.03 -0.69 1.44", "from_the_nearest_atom_with_the_most_spin_Å": 1.95, "neighbours": "4 O at 1.84 to 1.95 Å", "spin_on_each_atom": {"HSE06": -0.003, "DD-PBE0": -0.003, "r²SCAN": -0.004, "PBEsol": -0.002}, "spin_in_its_sphere_in_HSE06": {"p": -0.001}, "isotropic_a_MHz": {"HSE06": -2.81, "DD-PBE0": -2.87, "PBEsol": -2.02}, "axial_b_MHz": {"HSE06": 2.84, "DD-PBE0": 2.87, "r²SCAN": 2.54, "PBEsol": 2.02}, "principal_values_in_HSE06_MHz": [-6.03, -5.26, 2.87], "axis_of_b_in_HSE06": "-0.54 0.83 -0.16", "quadrupole_coupling_eQVzz/h_MHz": {"HSE06": -0.16, "DD-PBE0": -0.16, "r²SCAN": -0.15, "PBEsol": -0.11}}, {"nucleus": "⁴⁷Ti", "count": 1, "role": "the defect's own", "place_Å": "-0.03 0.69 -1.44", "from_the_nearest_atom_with_the_most_spin_Å": 4.52, "neighbours": "6 O at 1.75 to 2.21 Å", "spin_on_each_atom": {"HSE06": 0.0, "DD-PBE0": 0.0, "r²SCAN": 0.0, "PBEsol": 0.0}, "isotropic_a_MHz": {"HSE06": -0.12, "DD-PBE0": -0.13, "r²SCAN": -0.16, "PBEsol": -0.04}, "core's_part_of_a_in_HSE06_MHz": -0.01, "axial_b_MHz": {"HSE06": -0.05, "DD-PBE0": -0.05, "r²SCAN": -0.05, "PBEsol": -0.04}, "principal_values_in_HSE06_MHz": [-0.21, -0.08, -0.06], "quadrupole_coupling_eQVzz/h_MHz": {"HSE06": -36.1, "DD-PBE0": -36.1, "r²SCAN": -35.3, "PBEsol": -37.0}, "η_in_HSE06": 0.86}, {"nucleus": "¹⁷O", "count": 1, "role": "the one with the most spin in HSE06", "place_Å": "1.08 -2.31 1.75", "neighbours": "2 Ga at 1.89 to 2.01 Å and 1 Li at 1.95 Å", "spin_on_each_atom": {"HSE06": 0.833, "DD-PBE0": 0.843, "r²SCAN": 0.752, "PBEsol": 0.604}, "spin_in_its_sphere_in_HSE06": {"s": 0.013, "p": 0.674}, "isotropic_a_MHz": {"HSE06": -59.6, "DD-PBE0": -60.8, "r²SCAN": -102, "PBEsol": -30.3}, "core's_part_of_a_in_HSE06_MHz": 108, "axial_b_MHz": {"HSE06": -127, "DD-PBE0": -128, "r²SCAN": -116, "PBEsol": -91.2}, "principal_values_in_HSE06_MHz": [-313, 68.6, 65.9], "axis_of_b_in_HSE06": "-0.24 -0.02 0.97", "quadrupole_coupling_eQVzz/h_MHz": {"HSE06": -12.6, "DD-PBE0": -12.8, "r²SCAN": -10.9, "PBEsol": -7.31}, "η_in_HSE06": 0.52}, {"nucleus": "⁶⁹Ga", "count": 1, "place_Å": "0.03 -3.83 1.36", "from_the_nearest_atom_with_the_most_spin_Å": 1.89, "neighbours": "4 O at 1.82 to 1.89 Å", "spin_on_each_atom": {"HSE06": -0.006, "DD-PBE0": -0.006, "r²SCAN": -0.007, "PBEsol": -0.004}, "spin_in_its_sphere_in_HSE06": {"s": -0.005, "p": -0.01, "d": 0.005}, "isotropic_a_MHz": {"HSE06": -81.8, "DD-PBE0": -81.5, "r²SCAN": -83.0, "PBEsol": -70.9}, "axial_b_MHz": {"HSE06": 1.34, "DD-PBE0": 1.36, "r²SCAN": 1.44, "PBEsol": 1.42}, "principal_values_in_HSE06_MHz": [-84.2, -82.0, -79.1], "quadrupole_coupling_eQVzz/h_MHz": {"HSE06": -23.8, "DD-PBE0": -24.0, "r²SCAN": -21.9, "PBEsol": -19.9}, "η_in_HSE06": 0.86}, {"nucleus": "¹⁷O", "count": 1, "place_Å": "0.54 -2.30 4.20", "from_the_nearest_atom_with_the_most_spin_Å": 2.51, "neighbours": "3 Ga at 1.85 to 2.00 Å", "spin_on_each_atom": {"HSE06": 0.125, "DD-PBE0": 0.118, "r²SCAN": 0.161, "PBEsol": 0.185}, "spin_in_its_sphere_in_HSE06": {"s": 0.005, "p": 0.112}, "isotropic_a_MHz": {"HSE06": -32.0, "DD-PBE0": -32.1, "r²SCAN": -38.4, "PBEsol": -23.2}, "core's_part_of_a_in_HSE06_MHz": 18.7, "axial_b_MHz": {"HSE06": -22.1, "DD-PBE0": -21.1, "r²SCAN": -27.5, "PBEsol": -29.9}, "principal_values_in_HSE06_MHz": [-76.2, -9.89, -9.81], "axis_of_b_in_HSE06": "-0.23 0.01 0.97", "quadrupole_coupling_eQVzz/h_MHz": {"HSE06": 3.51, "DD-PBE0": 3.63, "r²SCAN": 2.74, "PBEsol": 2.48}, "η_in_HSE06": 0.1}, {"nucleus": "⁶⁹Ga", "count": 1, "place_Å": "3.08 -2.29 2.01", "from_the_nearest_atom_with_the_most_spin_Å": 2.01, "neighbours": "6 O at 1.92 to 2.08 Å", "spin_on_each_atom": {"HSE06": -0.006, "DD-PBE0": -0.006, "r²SCAN": -0.007, "PBEsol": -0.005}, "spin_in_its_sphere_in_HSE06": {"s": -0.003, "p": -0.006}, "isotropic_a_MHz": {"HSE06": -56.9, "DD-PBE0": -56.4, "r²SCAN": -58.7, "PBEsol": -56.1}, "axial_b_MHz": {"HSE06": -0.44, "DD-PBE0": -0.45, "r²SCAN": -0.57, "PBEsol": -0.44}, "principal_values_in_HSE06_MHz": [-57.7, -56.8, -56.1], "quadrupole_coupling_eQVzz/h_MHz": {"HSE06": -9.37, "DD-PBE0": -9.52, "r²SCAN": -8.09, "PBEsol": -6.91}, "η_in_HSE06": 0.93}, {"nucleus": "⁶⁹Ga", "count": 1, "place_Å": "1.48 -0.77 4.64", "from_the_nearest_atom_with_the_most_spin_Å": 3.3, "neighbours": "4 O at 1.82 to 1.86 Å", "spin_on_each_atom": {"HSE06": -0.002, "DD-PBE0": -0.002, "r²SCAN": -0.002, "PBEsol": -0.001}, "spin_in_its_sphere_in_HSE06": {"s": -0.001, "p": -0.002, "d": 0.001}, "isotropic_a_MHz": {"HSE06": -16.0, "DD-PBE0": -15.3, "r²SCAN": -22.2, "PBEsol": -23.1}, "axial_b_MHz": {"HSE06": 0.48, "DD-PBE0": 0.47, "r²SCAN": 0.61, "PBEsol": 0.69}, "principal_values_in_HSE06_MHz": [-16.6, -16.3, -15.0], "axis_of_b_in_HSE06": "-0.12 0.31 0.94", "quadrupole_coupling_eQVzz/h_MHz": {"HSE06": 16.5, "DD-PBE0": 16.5, "r²SCAN": 16.3, "PBEsol": 16.4}, "η_in_HSE06": 0.59}, {"nucleus": "⁶⁹Ga", "count": 1, "place_Å": "1.50 -3.82 4.66", "from_the_nearest_atom_with_the_most_spin_Å": 3.31, "neighbours": "4 O at 1.83 to 1.86 Å", "spin_on_each_atom": {"HSE06": -0.002, "DD-PBE0": -0.002, "r²SCAN": -0.002, "PBEsol": -0.001}, "spin_in_its_sphere_in_HSE06": {"s": -0.001, "p": -0.002, "d": 0.001}, "isotropic_a_MHz": {"HSE06": -15.4, "DD-PBE0": -14.7, "r²SCAN": -21.6, "PBEsol": -20.9}, "axial_b_MHz": {"HSE06": 0.5, "DD-PBE0": 0.5, "r²SCAN": 0.63, "PBEsol": 0.67}, "principal_values_in_HSE06_MHz": [-16.1, -15.8, -14.4], "axis_of_b_in_HSE06": "-0.14 -0.27 0.95", "quadrupole_coupling_eQVzz/h_MHz": {"HSE06": 16.2, "DD-PBE0": 16.2, "r²SCAN": 15.8, "PBEsol": 15.8}, "η_in_HSE06": 0.91}], "agreement_between_methods": {"about": "Each is against HSE06. The overlap is 1 − Σ|s − s′|/Σ(|s| + |s′|) over all atoms, and is 1 where their spins are the same. The counts and the mean are over the shells above that have a principal value of 5 MHz or more in HSE06, and the mean is of the changes' sizes, in the principal value whose axis lies nearest to that of HSE06's largest. DD-PBE0 has nearly HSE06's share of exact exchange in this host, so their agreement is little test.", "DD-PBE0": {"overlap_of_the_atoms'_spins": 0.99, "shells_with_the_same_sign_of_a": "7 of 7", "same_strongest_shell": true, "mean_change_in_the_largest_principal_value_percent": 2}, "r²SCAN": {"overlap_of_the_atoms'_spins": 0.92, "shells_with_the_same_sign_of_a": "6 of 6", "same_strongest_shell": true, "mean_change_in_the_largest_principal_value_percent": 19}, "PBEsol": {"overlap_of_the_atoms'_spins": 0.78, "shells_with_the_same_sign_of_a": "7 of 7", "same_strongest_shell": true, "mean_change_in_the_largest_principal_value_percent": 24}}, "host_crystal": {"space_group": "C2/m", "primitive_cell_Å": ["0.0000 3.0398 0.0000", "-1.3888 0.0000 5.6410", "6.1283 -1.5199 0.0022"], "supercell_matrix": [[-2, -2, -1], [-4, 1, 0], [1, -1, -2]], "nearest_image_Å": 12.6}, "run_times": ["a rough start in PBEsol or PBEsol+U, an HSE06 relaxation, and the couplings in HSE06 and then in the three other methods, in VASP (170 atoms): 8,327 s on 32 vCPUs (AMD EPYC)."]}